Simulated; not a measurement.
{"formula": "LaNiNpO6", "space_group": "P-31c", "property": "Bader charges", "method": {"name": "r²SCAN+U (U = 2.4 eV on Ni and 1 eV on Np), with Bader's analysis of the density", "program": "our DFT code", "known_error": "In our tests on over 100 crystals, our DFT code's and VASP's mean charges of an element differed by 0.01 e in the median, and by about 0.3 e at most, in perchlorates, where our DFT code's match a calculation with all the electrons."}, "notes": ["A Bader charge is not an oxidation state: in a salt it's usually smaller, and in an alloy it also counts how the atoms share the space.", "Our own script averages the atoms' charges, and gives any maximum of the density on a bond between two like atoms of a non-metal or metalloid to those atoms.", "The values leave out spin–orbit coupling.", "The remaining notes are on the crystal's structure and ground state.", "In our tests on oxides of divalent Mn or Ni, the gap in r²SCAN with a U was mostly too narrow, by up to 1.8 eV.", "With spin–orbit coupling a gap in r²SCAN+U is usually too narrow, so it needn't be nearer the real one than the gap without.", "r²SCAN+U can choose the wrong magnetic order, or give one to a crystal that really has none."], "caution": "The crystal's structure or ground state is in some doubt; see the notes after the results.", "structure": {"cell": {"a": 5.296, "c": 10.607}, "sites": [["La", "2b", 0, 0, 0], ["Ni", "2c", "1/3", "2/3", 0.25], ["Np", "2d", "2/3", "1/3", 0.25], ["O", "12i", 0.008, 0.3641, 0.6432]], "relaxed_in": "r²SCAN+U (U = 2.4 eV on Ni and 1 eV on Np)", "starting_structure": "a calculated one from the Alexandria database"}, "values": {"mean_charges_e": {"La": 2.29, "Ni": 1.35, "Np": 2.93, "O": -1.09}, "mean_basin_volumes_Å3": {"La": 19.4, "Ni": 8.8, "Np": 13.0, "O": 14.6}}, "ground_state": {"method": "r²SCAN+U", "program": "our DFT code", "energy_above_hull_meV_per_atom": 59, "magnetic_order": "antiferromagnetic", "kind_of_order_is_decided_in_this_method": false}, "notes_on_the_results": {"notes": ["The remaining notes are on the crystal's structure and ground state.", "The magnetic order is undecided, since the lowest states are too close to rank with confidence."]}, "run_times": {"this_property": ["Our DFT code, r²SCAN+U single point with Bader charges (18 atoms, 196 k-points, spin-polarised): 54 s on 16 vCPUs (Intel Xeon)."]}}